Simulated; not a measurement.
{"guest": "Zr", "face": "Mo(100)", "about": "Zr in place of Mo, from the face inwards. That bears on whether it gathers at the face of a growing film of Mo, or is buried in it.", "method": "Plane-wave PAW DFT in VASP 6.6.1, with its usual datasets at 450 eV. rev-vdW-DF2 made the structures, from the proposals of the learned potential PET-MAD. RPBE, BEEF-vdW and r²SCAN+rVV10 are single points on those, with all lengths scaled to each one's own lattice. The face is an ideal one, in a small cell with no other defect, and energies are electronic unless they say otherwise. The slab is Mo56, 9.3 Å thick with its lowest 16 atoms held, in a cell of 0.79 nm² by 22.9 Å. Its k-mesh is 3×3 for structures and 4×4 shifted for energies, which are extrapolated from a Gaussian smearing of 0.2 eV, and have a dipole correction. The slab's runs have no spin, and each state was tested for a magnet from one start in rev-vdW-DF2. Against rev-vdW-DF2's, lengths are +0.9% in RPBE, +0.6% in BEEF-vdW, +0.0% in r²SCAN+rVV10. The guest is counted from solid Zr, and the atom that it replaces from solid Mo.", "search": "One Mo atom was replaced in each of 4 of its planes. At each site, PET-MAD relaxed 32 starts up to 1.5 Å off the site, and DFT the lowest one or two that stayed within 2.4 Å of it and left the other atoms on theirs. Any structure in which whole planes of the film had slid was set aside, even if lower, since these values are for the unfaulted film. The guest may be lower between the atoms, on top of the face, or where a neighbour has filled the site, none of which is sought here, and nor is any barrier.", "known_errors": ["Our check against measurements, mostly quoted ones, had only lone atoms in pure metals, with no halogen and only two on a lattice site. It added the interstitials' zero-point energies. For the deepest H's energy against the enthalpy of solution in the bulk, in 14 cases (H), rev-vdW-DF2 was off by a mean 0.11 eV (24% of their mean size), and by 21% in the changes between them, which met our mark. The first figure is 42% in RPBE, 52% in BEEF-vdW and 23% in r²SCAN+rVV10. For the face's state against the deepest, beside the enthalpy of segregation, in 15 cases (C, S, Si and H), rev-vdW-DF2 was off by a mean 0.29 eV (23% of their mean size), and by 56% in the changes between them, which missed our mark. The first figure is 25% in RPBE, 25% in BEEF-vdW and 30% in r²SCAN+rVV10. Those on a lattice site were off by 0.70 eV (50%) and 0.75 eV (79%), against measurements that we had marked beforehand as weak.", "In random samples, the differences between a case's states and tops moved by a mean 0.01 eV (1% of their mean size) and at most 0.10 eV, in 174 cases, with two more k-points each way in rev-vdW-DF2. Lone atoms' formation energies then moved by a mean 0.01 eV (1% of their mean size) and at most 0.14 eV, in 171 cases. The Bader charges' grid wasn't tested.", "Our DFT code, a second code with its own datasets, differed on the energies between states and tops by a mean 0.02 eV (1% of their mean size) and at most 0.14 eV, in 122 cases, and in r²SCAN+rVV10 by a mean 0.02 eV (1% of their mean size) and at most 0.15 eV, in 122 cases. It didn't repeat the formation energies.", "On lattice sites, a larger slab moved those differences in rev-vdW-DF2 by a mean 0.11 eV (13% of their mean size) and at most 0.53 eV, in 18 cases, and the formation energies by a mean 0.09 eV (5% of their mean size) and at most 0.59 eV, in 20 cases.", "Between the atoms, a larger slab moved those differences in rev-vdW-DF2 by a mean 0.08 eV (4% of their mean size) and at most 0.37 eV, in 9 cases, and the formation energies by a mean 0.05 eV (4% of their mean size) and at most 0.20 eV, in 9 cases.", "With three times the starts, on the same potential, 1 of 119 states and 1 of 15 tops were new or over 0.05 eV lower."], "sites": [{"site_under_the_outermost_atoms_Å": 0.0, "the_guest_lies": "in the site", "formation_energy_eV": {"rev-vdW-DF2": -1.33, "RPBE": -1.19, "BEEF-vdW": -1.23, "r²SCAN+rVV10": -1.37, "range": "0.18 eV, 14% of their mean size", "signs": "agree"}, "energy_over_that_at_4.6_Å_eV": {"rev-vdW-DF2": -1.48, "RPBE": -1.41, "BEEF-vdW": -1.4, "r²SCAN+rVV10": -1.62, "range": "0.22 eV, 15% of their mean size", "signs": "agree"}, "in_rev-vdW-DF2": {"move_off_the_site_Å": 0.41, "height_over_the_clean_face's_outermost_atoms_Å": 0.35, "nearest_neighbours_Å": {"Mo": [2.86, 2.87, 2.87, 2.87, 3.06, 3.06, 3.3, 3.3, 3.34]}, "bader_charge_e": 0.93, "largest_move_of_a_film_atom_Å": 0.11, "it_and_its_neighbours_Å": "Zr 0.00 0.00 0.35; Mo -2.24 0.00 -1.43; Mo 0.00 -2.24 -1.44; Mo 0.00 2.24 -1.44; Mo 2.21 0.00 -1.49; Mo -2.11 -2.19 -0.04; Mo -2.10 2.19 -0.04; Mo 2.46 -2.17 0.00; Mo 2.46 2.17 0.00; Mo -0.01 0.00 -2.99"}}, {"site_under_the_outermost_atoms_Å": 1.4, "the_guest_lies": "in the site", "formation_energy_eV": {"rev-vdW-DF2": -0.03, "RPBE": 0.04, "BEEF-vdW": -0.02, "r²SCAN+rVV10": 0.08, "range": "0.11 eV, of values near zero", "signs": "too near zero to tell"}, "energy_over_that_at_4.6_Å_eV": {"rev-vdW-DF2": -0.18, "RPBE": -0.18, "BEEF-vdW": -0.19, "r²SCAN+rVV10": -0.17, "range": "0.02 eV, 11% of their mean size", "signs": "agree"}, "in_rev-vdW-DF2": {"move_off_the_site_Å": 0.15, "height_over_the_clean_face's_outermost_atoms_Å": -1.29, "nearest_neighbours_Å": {"Mo": [2.74, 2.74, 2.84, 2.84, 2.86, 2.86, 2.91, 2.92, 3.13, 3.13, 3.14, 3.16, 3.29]}, "bader_charge_e": 1.01, "largest_move_of_a_film_atom_Å": 0.42, "it_and_its_neighbours_Å": "Zr 0.00 0.00 -1.29; Mo 2.41 -0.11 0.01; Mo 0.11 -2.41 0.01; Mo -2.23 -0.01 -3.03; Mo 0.01 2.23 -3.03; Mo 0.02 -2.24 -3.06; Mo 2.24 -0.02 -3.06; Mo 0.01 2.58 0.07; Mo -2.58 -0.01 0.07; Mo 2.24 2.18 -1.42; Mo -2.18 -2.24 -1.42; Mo -2.21 2.22 -1.44; Mo 2.23 -2.23 -1.39; Mo 0.00 0.00 -4.58"}}, {"site_under_the_outermost_atoms_Å": 3.0, "the_guest_lies": "in the site", "formation_energy_eV": {"rev-vdW-DF2": -0.24, "RPBE": -0.16, "BEEF-vdW": -0.21, "r²SCAN+rVV10": -0.16, "range": "0.08 eV, 42% of their mean size", "signs": "agree"}, "energy_over_that_at_4.6_Å_eV": {"rev-vdW-DF2": -0.39, "RPBE": -0.38, "BEEF-vdW": -0.38, "r²SCAN+rVV10": -0.41, "range": "0.03 eV, 8% of their mean size", "signs": "agree"}, "in_rev-vdW-DF2": {"move_off_the_site_Å": 0.03, "height_over_the_clean_face's_outermost_atoms_Å": -3.0, "nearest_neighbours_Å": {"Mo": [2.77, 2.78, 2.78, 2.78, 2.78, 2.78, 2.79, 2.79, 3.06, 3.15, 3.15, 3.17, 3.17, 3.18]}, "bader_charge_e": 1.08, "largest_move_of_a_film_atom_Å": 0.07, "it_and_its_neighbours_Å": "Zr 0.00 0.00 -3.00; Mo -2.25 0.00 -1.38; Mo -0.02 2.26 -1.38; Mo -0.02 -2.26 -1.38; Mo 2.26 0.00 -4.62; Mo -0.01 -2.27 -4.61; Mo -0.01 2.27 -4.61; Mo -2.27 0.00 -4.62; Mo 2.28 0.00 -1.38; Mo 0.23 0.00 0.06; Mo 2.22 -2.24 -3.01; Mo 2.22 2.24 -3.01; Mo -2.25 -2.24 -3.02; Mo -2.25 2.24 -3.02; Mo 0.00 0.00 -6.18"}}, {"site_under_the_outermost_atoms_Å": 4.6, "the_guest_lies": "in the site", "formation_energy_eV": {"rev-vdW-DF2": 0.15, "RPBE": 0.22, "BEEF-vdW": 0.17, "r²SCAN+rVV10": 0.25, "range": "0.10 eV, 51% of their mean size", "signs": "agree"}, "in_rev-vdW-DF2": {"move_off_the_site_Å": 0.03, "height_over_the_clean_face's_outermost_atoms_Å": -4.57, "nearest_neighbours_Å": {"Mo": [2.76, 2.77, 2.77, 2.77, 2.78, 2.78, 2.78, 2.78, 3.16, 3.17, 3.17, 3.17, 3.17, 3.18]}, "bader_charge_e": 1.03, "largest_move_of_a_film_atom_Å": 0.06, "it_and_its_neighbours_Å": "Zr 0.00 0.00 -4.57; Mo -2.26 0.00 -2.98; Mo 0.00 -2.27 -2.99; Mo 0.00 2.27 -2.99; Mo 2.28 0.00 -2.99; Mo -2.26 0.00 -6.19; Mo 0.00 2.26 -6.19; Mo 0.00 -2.26 -6.19; Mo 2.26 0.00 -6.19; Mo 0.00 0.00 -7.73; Mo 2.24 -2.24 -4.58; Mo 2.24 2.24 -4.58; Mo -2.24 -2.24 -4.58; Mo -2.24 2.24 -4.58; Mo 0.03 0.00 -1.39"}}], "run_times": ["rev-vdW-DF2 single points on a crystal at several volumes in VASP, 2 runs (1 to 2 atoms): 289 to 353 s each on 16 vCPUs (AMD EPYC, Intel Xeon).", "RPBE single points on a crystal at several volumes in VASP, 2 runs (1 to 2 atoms): 25 to 52 s each on 16 vCPUs (AMD EPYC, Intel Xeon).", "BEEF-vdW single points on a crystal at several volumes in VASP, 2 runs (1 to 2 atoms): 356 to 420 s each on 16 vCPUs (AMD EPYC, Intel Xeon).", "r²SCAN+rVV10 single points on a crystal at several volumes in VASP, 2 runs (1 to 2 atoms): 94 to 272 s each on 16 vCPUs (AMD EPYC).", "a search with the learned potential PET-MAD, 5 runs (56 atoms): 37 to 83 s each on 16 vCPUs (AMD EPYC, Intel Xeon).", "rev-vdW-DF2 relaxation of a slab in VASP, with the learned potential PET-MAD choosing the steps, 7 runs (56 atoms): 1,788 to 3,651 s each on 16 vCPUs (AMD EPYC, Intel Xeon).", "rev-vdW-DF2 single point on a slab in VASP, with Bader's charges by critic2, 5 runs (56 atoms): 829 to 1,481 s each on 16 vCPUs (AMD EPYC, Intel Xeon).", "RPBE, BEEF-vdW and r²SCAN+rVV10 single points on a slab in VASP, 5 runs (56 atoms): 3,705 to 4,683 s each on 16 vCPUs (AMD EPYC, Intel Xeon).", "rev-vdW-DF2 test for spin in VASP, 5 runs (56 atoms): 3,073 to 16,825 s each on 16 vCPUs (AMD EPYC, Intel Xeon)."]}